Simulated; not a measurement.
{"material": "perovskite NaTaO₃, as a (001) film at −1% biaxial strain", "wanted": "its permittivity, soft modes and gap, as a capacitor's dielectric", "series": ["perovskite ATaO₃, as a (001) film at −1% biaxial strain: A changes", "perovskite NaTaO₃, as a (001) film under biaxial strain: the strain changes"], "method": "Plane-wave PAW DFT in VASP 6.6.1 (a patched build, r10), at 0 K and without spin, in a neutral periodic cell, Na₄Ta₄O₁₂. It has a cutoff of 600 eV, mostly the GW potentials, a correction for Pulay stress, and 16 k-points, moved a quarter of a step off Γ. The learned potential PET-MAD searched for distortions from 34 shaken starts, in 2 orientations, and PBEsol relaxed its lowest 2 minima and went on from the lowest. Each functional relaxed the atoms and the lattice itself, and went on downhill wherever a vibration at Γ was unstable, alone or with a strain, whose stiffness was taken from the learned potential. So only distortions with this cell's period were tried. The film is a bulk cell with no surfaces, which can stretch and shear out of its plane. Its strain is counted from the stress-free cell's lattice in the same functional, made cubic at its own volume, and is positive in tension. Force constants are by central differences: along all 57 directions in PBEsol, and along the soft and polar ones (18 in r²SCAN+rVV10 and 16 in the LDA) in the others, with PBEsol's between the rest. Optical permittivities and Born charges are by perturbation theory, which VASP doesn't have for meta-GGAs. So each permittivity that is labelled r²SCAN+rVV10 has that functional's structure and forces, but PBEsol's optical part and Born charges on that structure. For fields of 1 MV/cm, the atoms are relaxed at fixed strain under the field's forces on their zero-field Born charges, with the symmetry that the field leaves. Gaps are on a finer mesh through Γ. A hybrid's is for the r²SCAN+rVV10 structure, as PBEsol's gap there plus the hybrid's change from it on a coarse mesh. The dielectric-dependent hybrid is PBE0 with its share of exact exchange set to 1 over PBEsol's mean optical permittivity there. In r²SCAN+rVV10 the force on an atom of Na has a numerical ripple as it crosses the real-space grid. That was measured by sliding the whole crystal rigidly, at one k-point, and taken off the force constants, though some of it remains in the structure and in the values in a field. ", "definitions": "Permittivities are relative and at fixed strain, for one domain with classical ions at 0 K, and have no part from moving walls, hopping defects or carriers. a, b and c are the conventional axes of the ideal perovskite structure, as this cell deforms them. Where it shears them, values along a, b and c are along the three perpendicular directions that lie nearest to them. A mean is a third of the trace. A numerical range is for every force constant being 0.1 eV/Å² stiffer or softer, and a permittivity is given as over a value where a direction that carries a dipole is too flat to resolve. The permittivity between two fields is the change in electric displacement over the change in field, each applied to the relaxed cell. An axis's soft mode is the lowest transverse vibration that gives at least a tenth of the ions' permittivity along it, or else the one that gives most. Where several give about a tenth, a slight change in the forces can change which that is. Even with no strain, a film's plane can split equal vibrations, and so their share. A negative frequency is an imaginary one. A polar distortion is one that allows a polarisation which the ions on their ideal sites wouldn't, and may be only a dopant's off-centring. Shifts are from the nearest ideal sites, less the anions' mean shift. Their polarisation has no part from the electrons, and includes that of the atoms that move around a dopant or vacancy, which isn't ferroelectricity. Space groups hold within 0.012 Å, and coordinations are Hoppe's effective ones. A cell's framework is the bonds of the cations on Ta's sites, up to 1.3 times each one's mean length. The cell counts as its phase while it keeps most of the ideal framework's bonds, gains few others, and keeps roughly its shape, so it may be tilted, distorted, or rebuilt around a dopant.", "known_errors": ["Against measurements, where the first method is judged by marks that were set beforehand. In these checks alone, a cell with any polar distortion counts as having a 1/ε of 0, since none of the measured crystals is ferroelectric.", "1/ε of titanates and KTaO₃ at room temperature, in r²SCAN+rVV10, PBEsol and the LDA: 5 values are off by a mean 46%, 61% and 32%, or with signs −43%, −61% and −12% (mark 20%). That misses. Scored again afterwards, with each polar cell's own permittivity: 5 values are off by a mean 36%, 42% and 32%, or with signs −33%, −41% and −12%.", "1/ε of rutile, titanates and BaZrO₃ under 50 K, in r²SCAN+rVV10, PBEsol and the LDA: 6 values are off by a mean 32%, 49% and 31%, or with signs −27%, −49% and −2.7% (mark 20%). That misses.", "1/ε between undoped oxides or their axes, in r²SCAN+rVV10, PBEsol and the LDA: 20 changes are off by 23%, 24% and 26% of their mean size (mark 50%); the sign is right in 20, 20 and 20 of 20 (mark 80%). That passes. Scored again afterwards, with each polar cell's own permittivity: 20 changes are off by 24%, 26% and 26% of their mean size; the sign is right in 20, 19 and 20 of 20.", "Whether a crystal, alloy or strained film is ferroelectric when cold, in r²SCAN+rVV10, PBEsol and the LDA: it's right in 17, 15 and 17 of 19 (mark 80%). That passes.", "That misses.", "SrTiO₃'s permittivity between ±1 MV/cm at room temperature, from a fit that is probably extrapolated, and which of two directions in rutile a field lowers more, in r²SCAN+rVV10, PBEsol and the LDA: 1 value is off by 39%, 54% and 17%, or with signs 39%, 54% and 17% (mark 30%); the sign is right in 1, 1 and 1 of 1 (mark 100%). That misses.", "Undoped oxides' soft modes at room temperature, in r²SCAN+rVV10, PBEsol and the LDA: 11 values are off by a mean 17%, 27% and 15%, or with signs −14%, −27% and −9% (mark 15%). That misses.", "Lattice constants from rutile to RuO₂, IrO₂ and SnO₂, in r²SCAN+rVV10, PBEsol and the LDA: 6 changes are off by 10%, 17% and 16% of their mean size (mark 20%); the sign is right in 6, 6 and 6 of 6 (mark 100%). That passes.", "Undoped oxides' lattice constants at room temperature, in r²SCAN+rVV10, PBEsol and the LDA: 12 values are off by a mean 0.2%, 0.3% and 1.2%, or with signs −0.2%, −0.3% and −1.2% (mark 0.5%). That passes.", "Undoped oxides' optical permittivity, which for the first method is PBEsol's on its structure, in r²SCAN+rVV10, PBEsol and the LDA: 7 values are off by a mean 15%, 16% and 15%, or with signs 15%, 16% and 15% (mark 10%). That misses.", "Undoped oxides' gaps, mostly optical ones, in HSE06, the dielectric-dependent hybrid, r²SCAN+rVV10, PBEsol and the LDA: 18 values are off by a mean 8%, 6%, 29%, 42% and 40%, or with signs −2.6%, 3.0%, −29%, −42% and −40% (mark 10%); 11 changes are off by 38%, 20%, 38%, 48% and 43% of their mean size (mark 50%); the sign is right in 10, 11, 10, 9 and 10 of 11 (mark 80%). That passes.", "A ferroelectric cell's permittivity is that of one frozen domain. So a dopant or strain that makes it more polar can lower it here, and yet raise it at room temperature, by bringing the Curie point nearer. No such permittivity has a check against measurements.", "A finer k-mesh moved a soft mode's force constant by up to 0.1 eV/Å² in rutile, anatase and SrTiO₃, which is about 3% of a permittivity of 100, and 30% of one of 1,000. Equivalent axes can differ by as much. Four cases were repeated whole on finer meshes, which moved their gaps by under 1%.", "In the first 63 repeats in Quantum ESPRESSO, with other potentials, PBEsol's 1/ε differed by a median 3%. Soft crystals differed more: KTaO₃'s permittivity was about 330 here and 2,500 there, and BaO's 109 and 75.", "The learned potential slightly favours polar forms. Of the first 135 cells that were searched again from another seed, two ended lower, by 1 and 4 meV per formula unit. "], "static_permittivity_along_a_b_c": {"r²SCAN+rVV10": [84.6, 84.6], "PBEsol": [110, 110], "LDA": [83.6, 83.6]}, "optical_permittivity_along_a_b_c": {"PBEsol on the r²SCAN+rVV10 structure": [5.28, 5.28, 5.29], "PBEsol": [5.27, 5.27, 5.29], "LDA": [5.32, 5.32, 5.32]}, "normal to the film": {"static_permittivity's_numerical_range": {"r²SCAN+rVV10": [170, 207], "PBEsol": [246, 326], "LDA": [156, 190]}}, "its_share_of_the_ions'_permittivity": {"r²SCAN+rVV10": [0.32, 0.32, 0.24], "PBEsol": [0.38, 0.38, 0.37], "LDA": [0.31, 0.31, 0.22]}, "the_cell's_lowest_and_highest_optical_vibration_per_cm": {"PBEsol": [53, 946]}, "gap_eV": {"r²SCAN+rVV10": 3.26, "PBEsol": 2.64, "LDA": 2.74, "HSE06": 4.25, "dielectric-dependent hybrid": 4.48}, "dielectric-dependent_hybrid's_share_of_exact_exchange": 0.189, "space_group": {"r²SCAN+rVV10": "Pnma", "PBEsol": "Pnma", "LDA": "Pnma"}, "a_b_c_A": {"r²SCAN+rVV10": [3.829, 3.829, 3.89], "PBEsol": [3.852, 3.852, 3.914], "LDA": [3.808, 3.808, 3.872]}, "angles_deg": {"r²SCAN+rVV10": [90.0, 90.0, 90.0], "PBEsol": [90.0, 90.0, 90.0], "LDA": [90.0, 90.0, 90.0]}, "volume_per_formula_unit_A3": {"r²SCAN+rVV10": 57.02, "PBEsol": 58.06, "LDA": 56.15}, "mean_polar_shift_of_Ta_along_a_b_c_A": {"r²SCAN+rVV10": [0.0, 0.0, 0.0], "PBEsol": [0.0, 0.0, 0.0], "LDA": [0.0, 0.0, 0.0]}, "mean_angle_at_the_anions_that_join_octahedra_deg": {"r²SCAN+rVV10": 154.3, "PBEsol": 156.8, "LDA": 153.9}, "as_a_film": {"normal_along_a_b_c": [0.0, 0.0, 1.0], "mean_stress_in_the_plane_GPa": {"r²SCAN+rVV10": -3.3, "PBEsol": -2.8, "LDA": -3.1}, "energy_over_the_stress-free_cell_meV_per_formula_unit": {"r²SCAN+rVV10": 14.1, "PBEsol": 11.5, "LDA": 13.6}}, "what_explains_them_in_r²SCAN+rVV10": {"by_element": {"Na": {"mean_bond_A": 2.489, "shortest_bond_A": 2.346, "coordination": 7.5, "largest_shift_A": 0.16, "mean_PBEsol_born_charge_along_a_b_c_e": [1.07, 1.07, 1.08]}, "Ta": {"mean_bond_A": 1.974, "shortest_bond_A": 1.969, "coordination": 6.0, "largest_shift_A": 0.0, "mean_PBEsol_born_charge_along_a_b_c_e": [8.28, 8.28, 8.29]}, "O": {"largest_shift_A": 0.47, "mean_PBEsol_born_charge_along_a_b_c_e": [-3.12, -3.12, -3.12]}}, "framework's_bonds": {"ideal": 24, "lost": 0, "new": 0}, "valence_edge": {"over_the_mean_potential_at_the_oxygen_cores_eV": 122.0, "elements'_shares": {"O": 0.98}}, "conduction_edge": {"over_the_mean_potential_at_the_oxygen_cores_eV": 125.26, "elements'_shares": {"Ta": 0.95, "O": 0.05}}}, "changes": {"from": "perovskite NaTaO₃, as a (001) film at 0% biaxial strain", "1000 over the static permittivity normal to the film": {"r²SCAN+rVV10": -3.1, "PBEsol": -2.3, "LDA": -3.4, "methods_agree_on_the_sign": "yes"}, "1000 over the mean static permittivity": {"r²SCAN+rVV10": 0.0, "PBEsol": -0.1, "LDA": -0.2, "methods_agree_on_the_sign": "too close to tell"}, "the gap, in eV": {"r²SCAN+rVV10": -0.04, "PBEsol": -0.04, "LDA": -0.07, "HSE06": -0.04, "dielectric-dependent hybrid": -0.04, "methods_agree_on_the_sign": "yes"}}, "r²SCAN+rVV10_structure": {"cell_A": [[3.829, 3.829, 0.0], [3.829, -3.829, 0.0], [0.0, 0.0, -7.779]], "fractional_positions": {"Na": "0.9986 0.9708 0.5000; 0.0014 0.0292 0.0000; 0.5014 0.4708 0.5000; 0.4986 0.5292 0.0000", "Ta": "0.0000 0.5000 0.7500; 0.0000 0.5000 0.2500; 0.5000 0.0000 0.7500; 0.5000 0.0000 0.2500", "O": "0.0691 0.5170 0.5000; 0.9309 0.4830 0.0000; 0.2993 0.2989 0.7855; 0.4309 0.0170 0.5000; 0.2993 0.2989 0.2145; 0.5691 0.9830 0.0000; 0.2007 0.7989 0.7855; 0.2007 0.7989 0.2145; 0.7993 0.2011 0.7145; 0.7007 0.7011 0.7145; 0.7993 0.2011 0.2855; 0.7007 0.7011 0.2855"}}, "run_times": ["a search with the learned potential PET-MAD, 2 runs (20 atoms): 101 to 102 s each on 16 vCPUs (AMD EPYC).", "PBEsol relaxation in VASP, 6 runs (20 atoms): 74 to 219 s each on 16 vCPUs (AMD EPYC, Intel Xeon).", "PBEsol forces on displaced atoms in VASP, 4 runs (20 atoms): 404 to 592 s each on 16 vCPUs (AMD EPYC, Intel Xeon).", "r²SCAN+rVV10 relaxation in VASP, 2 runs (20 atoms): 645 to 1,005 s each on 16 vCPUs (AMD EPYC).", "PBEsol permittivity and Born charges by perturbation theory in VASP, 3 runs (20 atoms): 508 to 775 s each on 16 vCPUs (AMD EPYC, Intel Xeon).", "r²SCAN+rVV10 forces on displaced atoms in VASP, 7 runs (20 atoms): 398 to 849 s each on 16 vCPUs (AMD EPYC, Intel Xeon).", "r²SCAN+rVV10 forces on a crystal that slides across the grid in VASP, 4 runs (20 atoms): 260 to 474 s each on 16 vCPUs (AMD EPYC, Intel Xeon).", "r²SCAN+rVV10 relaxation under constant forces in VASP (20 atoms): 932 s on 16 vCPUs (AMD EPYC).", "r²SCAN+rVV10 levels on a fine mesh in VASP (20 atoms): 673 s on 16 vCPUs (AMD EPYC).", "PBEsol relaxation under constant forces in VASP (20 atoms): 285 s on 16 vCPUs (AMD EPYC).", "PBEsol levels on a fine mesh in VASP, 3 runs (20 atoms): 99 to 158 s each on 16 vCPUs (AMD EPYC).", "LDA relaxation in VASP, 2 runs (20 atoms): 160 to 220 s each on 16 vCPUs (AMD EPYC).", "LDA forces on displaced atoms in VASP, 2 runs (20 atoms): 421 to 482 s each on 16 vCPUs (AMD EPYC).", "LDA permittivity and Born charges by perturbation theory in VASP (20 atoms): 426 s on 16 vCPUs (Intel Xeon).", "LDA relaxation under constant forces in VASP (20 atoms): 150 s on 16 vCPUs (Intel Xeon).", "LDA levels on a fine mesh in VASP (20 atoms): 121 s on 16 vCPUs (AMD EPYC).", "HSE06 single point in VASP, 2 runs (20 atoms): 390 to 523 s each on 32 vCPUs (AMD EPYC, Intel Xeon).", "dielectric-dependent hybrid single point in VASP (20 atoms): 235 s on 32 vCPUs (Intel Xeon)."]}